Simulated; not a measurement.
{"reaction": "[Ba(H₂O)₉]²⁺ + HPO₄²⁻ ⇌ [Ba(HPO₄)(H₂O)₇] + 2 H₂O", "what": "Binding of HPO₄²⁻, to give Ba(II) with 1 × phosphate, at a net charge of 0", "ligand": {"name": "phosphate", "as_a_neutral_molecule": "H₃PO₄", "SMILES_without_its_movable_protons,_and_with_its_donors_numbered": "[O-:1]P([O-:2])([O-:3])=[O:4]"}, "about": "An equilibrium in water at 25 °C and infinite dilution, of the sort that decides what wet etches, cleans and polishes dissolve and keep in solution. A complex here has one central atom, and is given in its lowest form found, with whatever number of bound waters that has. Ions and ligands are crossed to fill series, so many of these species would really precipitate, polymerise or react further, or form too slowly to be seen, and none of that is considered.", "series": ["Binding of HPO₄²⁻, to give M(II) with 1 × phosphate, at a net charge of 0", "Binding of L, with a charge of −2, to give Ba(II) with 1 × L, at a net charge of 0", "Binding of HPO₄²⁻, to give Ba(II) with n × phosphate, at a net charge of +2 − 2n"], "method": {"solvent": "There are two models of the water, both inside a continuum. The fuller one gives each solute 12 explicit outer waters, beyond any that are bound to its centre. The other has no outer waters. The continuum has no hydrogen bonds, and hydrates small or highly charged ions too weakly, so without outer waters a reaction that neutralises charge is often too favourable by many powers of ten.", "structures": "The learned potential OrbMol-v2, with a cheap continuum and corrections from DFT, searched the number of bound waters, the donors, the protons' places, the shape and the conformation. The lowest forms were then relaxed in B3LYP-D4 by PySCF, in C-PCM water with SMD's radii, with def2-SVP on H to F, def2-TZVP on heavier atoms (less the main groups' f functions), and diffuse functions on N, chalcogens and halogens. They were ranked by their free energy in ωB97M-V, the main method, less 8 kJ/mol for each bound water, which is our estimate of its gain from outer waters. The lowest was given outer waters, as were any close second and any likely form with one or two more bound waters, which may last only among outer ones. The lowest of those was then taken, by that method and the potential's vibrations, or by DFT's own where those were in doubt. It's used in every method. The model with no outer waters uses the form from which that cluster was begun, which needn't be its own lowest. Except under its clusters, a species is described below as it is with no outer waters.", "outer_waters": "The learned potential searched about 250 arrangements of the outer waters on that form, and B3LYP-D4 relaxed the whole of the likeliest cluster in which the solute keeps its protons and ligands. Its vibrations are from one-sided differences of DFT's forces, less the potential's estimate of their anharmonic error. A solute X has the chemical potential of X(H₂O)₁₂, less that of (H₂O)₁₂ at a twelfth of the liquid's concentration. One minimum so stands for the liquid's many arrangements. Bound waters may come off as it relaxes, which leaves more than 12 outer ones, and those further ones are subtracted at water's own chemical potential. The solute's conformation isn't searched again among the waters, so it may keep an inner hydrogen bond that they would really open. A free ligand, or an ion with only water's ligands, usually has the mean of two or three independent searches. Any CCSD(T) value with outer waters is ωB97M-V's, plus what CCSD(T) changes in the reaction without them, in which each proton is for this counted as H₃O⁺ less H₂O. There is none if a species has another form among the waters.", "free_energies": "All methods share the terms for nuclear motion: a rigid rotor with B3LYP-D4's unscaled harmonic vibrations, from differences of its forces, with Grimme's free-rotor entropy for modes under about 100 cm⁻¹. Small imaginary wavenumbers, which waters' nearly free turns often give, count as real. The terms include the spin's multiplicity and the symmetry number, which for a complex and its clusters is that of its donors on the nearest ideal polyhedron, halved if it's chiral and its ligand isn't. A linear complex has the whole molecule's, if that is larger. Other forms, conformers and orbital degeneracy aren't counted. Solutes are at 1 mol/L, and water is the pure liquid.", "energies": "Final energies are single points by PySCF, in the def2-TZVPD basis with density fitting, in SMD's continuum of water at 25 °C, with SMD18's radii for Br and I and at least 2 Å for each metal. Elements past Kr have def2's scalar-relativistic core potentials, and there is no other relativity, no spin–orbit coupling and no counterpoise correction. The second continuum is C-PCM, with 1.2 times the van der Waals radii (1.32 Å for H, and at least 2.4 Å for metals) and no surface tensions. The values in a vacuum are on the same structures. There most ions with two or more negative charges don't bind their last electrons, which only the basis holds in. Ba's radius in SMD is set to 2.68 Å, from Mantina and colleagues (doi:10.1021/jp8111556), in place of PySCF's default of 2.49 Å.", "water": "With outer waters, a water molecule's chemical potential is the step from (H₂O)₁₂ to (H₂O)₁₃, by the means of about 16 searches of each. Without them, it's that of one molecule in the continuum, at 55.34 mol/L.", "properties": "Charges, spins and Wiberg's bond orders are of ωB97M-V's orbitals in SMD, in intrinsic atomic orbitals that are built on the free atoms' Hartree–Fock orbitals. The frontier levels are that calculation's too, where the lowest empty one is often a diffuse state, and the dipole is about the centre of mass.", "tests": "Of 464 species that were searched again with twice the starts, 13 came out over 14 kJ/mol lower with outer waters, which is 2.5 powers of ten in a constant, and 13 as much higher. The largest fall was 25 kJ/mol. Of 925 searches of outer waters on ions that had several, 1 ended over 25 kJ/mol above their middle one, or the lower of two. Such a stray is left out, but wouldn't be noticed in a complex with a ligand, which nearly always has only one. In 189 reactions with no outer waters, ωB97M-V/def2-QZVPPD was 2.9 kJ/mol from the main method on average (4.2% of their free energies' mean size). In 189 reactions with no outer waters, ωB97M-V by Psi4 was 0.9 kJ/mol from the main method on average (1.3% of their free energies' mean size).", "runs": "The runs below include those on rival forms, whose warnings needn't apply to the forms that are used."}, "free_energy's_parts_kJ_per_mol": {"ωB97M-V energy in a vacuum": -1409.1, "ωB97M-V SMD solvation": 1353.1, "B3LYP-D4 nuclear motion, with spin and symmetry": 10.0, "total with no outer waters": -46.0, "ωB97M-V change to the model with outer waters": 62.2, "total with 12 outer waters": 16.3}, "species": [{"species": "[Ba(H₂O)₉]²⁺", "spin": "singlet", "coordination_number": 9, "shape": "tricapped trigonal prismatic", "bonds_to_the_centre": [{"donor": "H₂O", "B3LYP-D4_lengths_Å": [2.837, 2.84, 2.84, 2.843, 2.843, 2.843, 2.853, 2.855, 2.857], "ωB97M-V_bond_orders": [0.04, 0.04, 0.04, 0.04, 0.04, 0.04, 0.04, 0.04, 0.04]}], "ωB97M-V_charges_e": {"Ba": 1.83, "H₂O, on average": 0.02}, "most_positive_proton": {"on": "O", "ωB97M-V_charge_e": 0.421, "B3LYP-D4_bond_length_Å": 0.969}, "ωB97M-V_levels_eV": {"highest filled": -11.929, "lowest empty": 0.195}, "ωB97M-V_dipole_D": 3.7, "ωB97M-V_SMD_solvation_energy_kJ_per_mol": -777.5, "B3LYP-D4_zero_point_energy_kJ_per_mol": 541.3, "B3LYP-D4_symmetric_stretch_of_the_bonds_to_the_centre_cm⁻¹": 205, "symmetry_number": 6, "searched": {"relaxations by the learned potential": 132, "constitutions ranked by DFT": 6, "forms that DFT began to relax": 6}, "other_forms": [{"form": "[Ba(H₂O)₈]²⁺", "spin": "singlet", "shape": "square antiprismatic", "donors": {"H₂O": 8}}, {"form": "[Ba(H₂O)₇]²⁺", "spin": "singlet", "shape": "capped trigonal prismatic", "donors": {"H₂O": 7}}], "forms_compared_with_outer_waters": {"about": "Each is from its own search, and as DFT left it. Their free energies are by ωB97M-V and the learned potential's vibrations, and are unsure by about 10 kJ/mol. ", "forms": [{"form": "[Ba(H₂O)₉]²⁺", "spin": "singlet", "shape": "capped square antiprismatic", "donors": {"H₂O": 9}, "free_energy_kJ_per_mol": 0}, {"form": "[Ba(H₂O)₈]²⁺", "spin": "singlet", "shape": "square antiprismatic", "donors": {"H₂O": 8}, "free_energy_kJ_per_mol": 4}]}, "its_clusters_with_outer_waters": [{"hydrogen_bonds_given_to_the_outer_waters": 17, "hydrogen_bonds_taken_from_them": 6, "ωB97M-V_charge_on_them_e": 0.55, "B3LYP-D4_bonds_to_the_centre_Å": {"H₂O": [2.805, 2.842, 2.847, 2.872, 2.889, 2.909, 2.936, 2.967, 2.967]}, "ωB97M-V_chemical_potential_less_that_with_no_outer_waters_kJ_per_mol": 20.3}, {"hydrogen_bonds_given_to_the_outer_waters": 15, "hydrogen_bonds_taken_from_them": 7, "ωB97M-V_charge_on_them_e": 0.37, "B3LYP-D4_bonds_to_the_centre_Å": {"H₂O": [2.824, 2.869, 2.894, 2.898, 2.91, 2.918, 2.924, 2.926, 2.927]}, "ωB97M-V_chemical_potential_less_that_with_no_outer_waters_kJ_per_mol": 21.2}]}, {"species": "HPO₄²⁻", "spin": "singlet", "the_ligands'_movable_protons_are_on": {"phosphoryl O": 1}, "most_positive_proton": {"on": "O", "ωB97M-V_charge_e": 0.405, "B3LYP-D4_bond_length_Å": 0.97}, "ωB97M-V_most_negative_donor's_charge_e": -1.22, "ωB97M-V_levels_eV": {"highest filled": -8.876, "lowest empty": 1.12}, "ωB97M-V_dipole_D": 5.08, "ωB97M-V_SMD_solvation_energy_kJ_per_mol": -1017.7, "B3LYP-D4_zero_point_energy_kJ_per_mol": 65.9, "symmetry_number": 1, "searched": {"relaxations by the learned potential": 176, "constitutions ranked by DFT": 1, "forms that DFT began to relax": 3}, "its_clusters_with_outer_waters": [{"hydrogen_bonds_given_to_the_outer_waters": 1, "hydrogen_bonds_taken_from_them": 10, "ωB97M-V_charge_on_them_e": -0.66, "ωB97M-V_chemical_potential_less_that_with_no_outer_waters_kJ_per_mol": -61.8}, {"hydrogen_bonds_given_to_the_outer_waters": 1, "hydrogen_bonds_taken_from_them": 8, "ωB97M-V_charge_on_them_e": -0.56, "ωB97M-V_chemical_potential_less_that_with_no_outer_waters_kJ_per_mol": -60.8}, {"hydrogen_bonds_given_to_the_outer_waters": 1, "hydrogen_bonds_taken_from_them": 10, "ωB97M-V_charge_on_them_e": -0.68, "ωB97M-V_chemical_potential_less_that_with_no_outer_waters_kJ_per_mol": -68.3}]}, {"species": "[Ba(HPO₄)(H₂O)₇]", "spin": "singlet", "coordination_number": 8, "shape": "distorted dodecahedral", "bonds_to_the_centre": [{"donor": "phosphoryl O of HPO₄", "B3LYP-D4_lengths_Å": [2.685], "ωB97M-V_bond_orders": [0.06]}, {"donor": "H₂O", "B3LYP-D4_lengths_Å": [2.805, 2.81, 2.814, 2.82, 2.842, 2.878, 2.912], "ωB97M-V_bond_orders": [0.04, 0.04, 0.04, 0.04, 0.04, 0.04, 0.03]}], "ωB97M-V_charges_e": {"Ba": 1.83, "HPO₄": -1.75, "H₂O, on average": -0.01}, "the_ligands'_movable_protons_are_on": {"phosphoryl O": 1}, "most_positive_proton": {"on": "O", "ωB97M-V_charge_e": 0.423, "B3LYP-D4_bond_length_Å": 0.97}, "ωB97M-V_levels_eV": {"highest filled": -9.421, "lowest empty": 0.308}, "ωB97M-V_dipole_D": 31.59, "ωB97M-V_SMD_solvation_energy_kJ_per_mol": -380.4, "B3LYP-D4_zero_point_energy_kJ_per_mol": 496.0, "symmetry_number": 1, "searched": {"relaxations by the learned potential": 220, "constitutions ranked by DFT": 32, "forms that DFT began to relax": 9}, "B3LYP-D4_harmonic_wavenumbers_cm⁻¹": "76i 15i 18 28 33 35 39 40 42 49 52 58 62 72 83 93 101 102 113 116 119 131 141 167 172 182 188 191 191 204 211 215 226 237 244 263 270 275 305 312 365 376 399 477 495 504 526 548 621 755 869 902 960 1008 1054 1084 1569 1572 1575 1576 1582 1598 1601 3031 3112 3576 3768 3769 3769 3770 3775 3822 3824 3827 3848 3848 3848 3850", "B3LYP-D4_atoms_Å": "Ba 0.000 0.000 0.000; O -1.088 -0.480 -2.407; P -1.504 0.566 -3.440; O -2.005 -0.235 -4.785; O -0.329 1.393 -3.950; O -2.686 1.406 -2.956; O -2.569 -0.350 1.249; O -2.234 1.827 -0.387; O 0.569 -1.064 2.574; O 1.300 1.676 -1.859; O 2.757 -0.514 0.178; O 0.500 2.263 1.596; O -0.053 -2.793 -0.250; H -2.796 -0.773 -4.620; H -2.763 -0.280 2.196; H -2.829 0.511 0.861; H -2.192 2.776 -0.198; H -2.474 1.743 -1.360; H 1.381 -0.875 3.069; H -0.110 -1.198 3.254; H 0.739 1.646 -2.689; H 1.460 2.615 -1.686; H 3.153 -1.286 0.611; H 3.391 -0.261 -0.511; H 0.677 2.246 2.549; H 0.132 3.143 1.426; H -0.173 -3.257 -1.093; H 0.368 -3.440 0.337", "its_clusters_with_outer_waters": [{"hydrogen_bonds_given_to_the_outer_waters": 11, "hydrogen_bonds_taken_from_them": 10, "ωB97M-V_charge_on_them_e": -0.05, "B3LYP-D4_bonds_to_the_centre_Å": {"phosphoryl O of HPO₄": [2.696], "H₂O": [2.827, 2.835, 2.839, 2.888, 2.903, 2.918, 2.928]}, "ωB97M-V_chemical_potential_less_that_with_no_outer_waters_kJ_per_mol": 1.3}], "the_first_cluster's_B3LYP-D4_atoms_Å": "Ba 0.000 0.000 0.000; O -0.854 -0.776 -2.437; P -1.198 0.112 -3.636; O -1.581 -0.861 -4.881; O 0.004 0.918 -4.105; O -2.451 0.957 -3.356; O -2.481 0.346 1.516; O -2.185 1.749 -0.773; O 0.282 -0.773 2.799; O 1.366 1.607 -1.899; O 2.741 -0.607 0.392; O 0.803 2.319 1.523; O -0.123 -2.815 0.235; H -2.542 -1.069 -4.886; H -2.210 0.881 2.294; H -2.717 0.979 0.803; H -2.061 2.724 -0.819; H -2.389 1.471 -1.703; H 1.181 -0.947 3.117; H -0.214 -1.619 2.918; H 0.895 1.464 -2.765; H 1.266 2.551 -1.648; H 2.833 -1.590 0.449; H 3.268 -0.313 -0.391; H 1.676 2.040 1.901; H 0.190 2.338 2.288; H -0.658 -3.172 -0.515; H -0.578 -3.063 1.072; O -1.685 4.449 -1.121; H -0.716 4.434 -0.918; H -2.072 5.126 -0.547; O -4.381 -0.622 -4.428; H -4.744 -1.214 -3.752; H -3.853 0.048 -3.925; O 3.118 1.184 2.417; H 3.110 0.478 1.724; H 3.953 1.658 2.291; O -1.265 -3.037 2.723; H -2.207 -2.744 2.606; H -1.281 -3.800 3.320; O -2.600 3.675 -3.682; H -2.305 4.011 -2.810; H -2.566 2.690 -3.588; O -3.688 -2.007 2.131; H -4.319 -1.871 2.853; H -3.351 -1.105 1.903; O -0.241 3.410 -5.196; H -0.111 2.489 -4.860; H -1.066 3.677 -4.735; O 0.938 4.030 -0.585; H 1.590 4.739 -0.478; H 0.931 3.528 0.270; O 2.562 -3.342 0.436; H 1.578 -3.277 0.369; H 2.731 -3.789 1.279; O -1.460 -3.345 -2.096; H -2.421 -3.441 -2.017; H -1.310 -2.383 -2.314; O -1.000 1.534 3.550; H -1.156 1.736 4.484; H -0.509 0.678 3.527; O 3.835 0.476 -1.867; H 2.993 0.991 -1.954; H 4.528 1.138 -1.724"}], "run_times": ["a search by a learned potential (OrbMol-v2, with a cheap continuum), with single points and forces by B3LYP-D4 in C-PCM water in PySCF (31 atoms): 397 s on 8 vCPUs (Intel Xeon).", "relaxation of the likeliest forms by B3LYP-D4 in C-PCM water, in PySCF (31 atoms): 2,583 s on 8 vCPUs (AMD EPYC).", "a search by a learned potential (OrbMol-v2, with a cheap continuum), with single points by B3LYP-D4 in C-PCM water in PySCF, 2 runs (3 to 6 atoms): 18 to 45 s each on 8 vCPUs (AMD EPYC).", "relaxation of the likeliest forms by B3LYP-D4 in C-PCM water, in PySCF, 2 runs (3 to 6 atoms): 17 to 89 s each on 4 vCPUs (AMD EPYC, Intel Xeon).", "vibrations by B3LYP-D4 in C-PCM water, in PySCF, 2 runs (3 to 6 atoms): 5 to 32 s each on 4 vCPUs (AMD EPYC).", "def2-TZVPD single points in PySCF, in four functionals in SMD water, and in ωB97M-V also in C-PCM and a vacuum, 6 runs (3 to 31 atoms): 11 to 1,413 s each on 4 vCPUs (AMD EPYC, Intel Xeon).", "vibrations by B3LYP-D4 in C-PCM water, in PySCF, 4 runs (22 to 28 atoms): 326 to 1,097 s each on 16 vCPUs (AMD EPYC).", "a search of outer waters by a learned potential (OrbMol-v2, with a cheap continuum), 9 runs (42 to 67 atoms): 477 to 1,815 s each on 32 vCPUs (AMD EPYC, Intel Xeon).", "relaxation with outer waters by B3LYP-D4 in C-PCM water, in PySCF, 7 runs (42 to 64 atoms): 444 to 1,693 s each on 16 vCPUs (AMD EPYC, Intel Xeon).", "def2-TZVPD single points in PySCF, in three functionals in SMD water, 6 runs (61 to 67 atoms): 760 to 2,017 s each on 32 vCPUs (AMD EPYC, Intel Xeon).", "vibrations with outer waters by B3LYP-D4 in C-PCM water, in PySCF, 13 runs (42 to 64 atoms): 1,220 to 7,559 s each on 32 vCPUs (AMD EPYC, Intel Xeon).", "def2-TZVPD single points in PySCF, in three functionals in SMD water, 3 runs (42 atoms): 458 to 508 s each on 16 vCPUs (AMD EPYC).", "a search by a learned potential (OrbMol-v2, with a cheap continuum), with single points and forces by B3LYP-D4 in C-PCM water in PySCF (31 atoms): 906 s on 16 vCPUs (Intel Xeon).", "relaxation of the likeliest forms by B3LYP-D4 in C-PCM water, in PySCF (31 atoms): 1,801 s on 16 vCPUs (AMD EPYC).", "def2-TZVPD single points in PySCF, in four functionals in SMD water, and in ωB97M-V also in C-PCM and a vacuum, 4 runs (28 atoms): 693 to 916 s each on 8 vCPUs (AMD EPYC, Intel Xeon).", "a search for forms with more bound waters by a learned potential (OrbMol-v2, with a cheap continuum), with single points by B3LYP-D4 in C-PCM water in PySCF (31 atoms): 116 s on 8 vCPUs (AMD EPYC).", "relaxation with outer waters by B3LYP-D4 in C-PCM water, in PySCF, 2 runs (64 to 67 atoms): 2,648 to 3,624 s each on 32 vCPUs (AMD EPYC, Intel Xeon)."]}